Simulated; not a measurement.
{"formula": "NiZnGe", "space_group": "F-43m", "property": "optical response and colour of a metal", "method": {"name": "r²SCAN", "program": "dft", "known_error": "In our tests on 21 metals, its reflectance near 633 nm missed the measured one by 4 percentage points in the median, but by 19 to 28 in copper, TiN and AuAl₂, and in an earlier test by 38 in VN."}, "notes": ["The spectrum is that of independent particles, without local fields or spin–orbit coupling. The free electrons' damping isn't calculated, but taken as 0.1 eV. The transitions between bands are smeared by 0.1 eV, and their lifetimes, which would smooth peaks and dips, are left out.", "A reflectance is a flat surface's at normal incidence, and the colour is that of its mirror reflection in daylight. They and ε are means over polarisations. The film is free-standing and has that mean ε, and the sunlight is AM1.5G. The sphere is far smaller than the wavelength, and a value for a range is a mean over photon energy. The dip is the lowest clear local minimum from 390 to 750 nm, and its place is only rough.", "The lowest plasmon is taken as the first energy at which ε₁ rises through zero with an ε₂ under 2, or under 5 if that zero is sharp. The strongest peak of energy loss can lie far higher. Over 8 eV ε₁ often grazes zero, so the plasmon can be many eV wide, and another zero could have counted. Its energy hasn't been tested against measurement."], "caution": "The crystal's structure or ground state is in some doubt; see the notes after the results.", "values": {"unscreened_plasma_energy_of_free_electrons_eV": 8.15, "lowest_plasmon_eV": 16.33, "interband_onset_eV": null, "reflectance_percent": {"450 nm": 45, "550 nm": 45, "633 nm": 55, "650 nm": 58}, "permittivity_at_633_nm": {"ε1": -4.8, "ε2": 8.4}, "dip_in_reflectance": {"wavelength_nm": 480, "reflectance_percent": 42}, "interband_ε2": {"0.5 eV": 25, "0.75 eV": 28, "1 eV": 11, "1.25 eV": 5.7, "1.5 eV": 3.6, "2 eV": 7.9, "3 eV": 17, "5 eV": 6.0}, "plasmonic_quality_−ε1/ε2_at_633_nm": 0.58, "colour_CIELAB": {"L*": 74, "a*": 7, "b*": 2, "C*": 8}, "sunlight_absorbed_by_an_opaque_piece_percent": 28, "daylight_through_a_10_nm_film_percent": 40, "absorption_of_a_small_sphere_in_water_um2_per_um3": {"400 to 700 nm": 21, "700 to 1350 nm": 3.1}, "mean_interband_ε2_from_800_to_2500_nm": 14}, "structure": {"cell": {"a": 5.592}, "sites": [["Ni", "4a", 0, 0, 0], ["Zn", "4c", 0.25, 0.25, 0.25], ["Ge", "4d", 0.75, 0.75, 0.75]], "relaxed_in": "r²SCAN", "starting_structure": "a calculated one from the Open Quantum Materials Database"}, "ground_state": {"method": "r²SCAN", "program": "dft", "energy_above_hull_meV_per_atom": 49, "magnetic_order": "none"}, "notes_on_the_results": {"notes": ["The mean ε₁ first rises through zero at 2.38 eV, but with an ε₂ of 11 that is too damped to count as a plasmon. The lowest zero that is sharp, or has little loss, is the plasmon at 16.33 eV.", "Up to 8 eV, the mean ε₂ of the transitions between bands has a local peak of 20 at 3.2 eV. It is already over 1 at 0.3 eV, the lowest energy that is looked at, so no onset is given. A clear window, in which it stays under 1 just above the plasmon, is looked for only where the plasmon lies under 5 eV.", "Between 0.5 and 5 eV, a small sphere of it in water absorbs with its most prominent peak at 1.95 eV, where its cross-section for each volume is 24 μm² per μm³ and ε is −5.0 + 8.3i. By 5 eV that cross-section has risen further, to 82. The sphere's plasmon needs ε₁ near −3.5 and a small ε₂.", "The remaining notes are on the crystal's structure and ground state.", "Another structure of this formula, one built by analogy with a form of MgNiGe, in space group Pnma, lies 29 meV per atom below the crystal."]}, "run_times": {"this_property": ["r²SCAN single point with independent-particle optics (3 atoms, 11×11×11 k-mesh, 43 bands, k·p interpolation between the k-points): 15 s on 4 vCPUs (AMD EPYC)."]}}